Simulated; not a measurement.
{"property": "adsorption energy", "adsorbate": "Hacac", "adsorbate_name": "acetylacetone (enol)", "adsorbate_formula": "C5H8O2", "surface": "Ru(0001), with a full layer of H in fcc hollows", "series": ["Adsorption of the β-diketones on Ru(0001), with a full layer of H in fcc hollows, changing the end groups", "Adsorption of Hacac on Ru(0001), changing how the surface is ended"], "definition": "The energy of the slab with one adsorbate, less those of the relaxed clean slab and the free adsorbate, so that a negative one means binding. It has no zero-point, thermal or spin–orbit term.", "method": "Plane-wave PAW DFT, with a dipole correction and Gaussian smearing of 0.2 eV, extrapolated to none. r²SCAN+rVV10 relaxed the slabs at a cutoff of 570 eV with a shifted 2×2 mesh, and their energies are single points with a shifted 3×3 mesh. rev-vdW-DF2 and vdW-DF2 each relaxed the lowest structure and its references again, with no search of its own (so a looser form may be lower in it) and with the slab scaled to its own lattice, at 510 eV (570 for vdW-DF2). The free adsorbate is in a box, at Γ with 0.01 eV of smearing, relaxed from a conformer that the learned potential OrbMol chose. The DFT code's cutoffs are the middle of a smooth edge, and its single points have its search for lower electronic states. The slab's runs have no spin.", "slab": "The slab was cut from the bulk crystal, with 4 atomic layers. The lowest 2 are held at the bulk's places. Its cell has 64 Ru and 16 H, and one adsorbate on one side, which is 0.99 per nm².", "search": "The learned potential PET-MAD with D3 and another learned potential proposed poses from 240 starts and 48 further moves. DFT took a few steps in 10 trials, and went on to relax 4. The search was for the whole molecule, and didn't look for its reactions, whose products may lie much lower. Starts were put in contact, so a barrier may lie between the gas and a structure here.", "known_errors": "This sort of face wasn't checked against measurements. On others r²SCAN+rVV10 mostly bound small adsorbates too strongly, with mean errors of 23% for atoms, radicals and CO on bare metals, 31% for other molecules there and 41% on bare conducting compounds. Against the RPA on its own structures, on Cu, Ru, Mo and TiN, r²SCAN+rVV10 bound molecules more strongly by 0.42 eV on average (44%, in 38 cases), and atoms and radicals by 0.45 eV (12%, in 17). rev-vdW-DF2 did so by 21% and 13%. In 70 random cases, two searches that were at least as thorough as this one differed by over 0.05 eV in five (by up to 1.2 eV, or about 50%), and in a sixth only one of them found a minimum with the molecule whole. So a lower structure is missed in a few per cent or more. In 25 cases, 1.3 to 2 times the area moved the energy by 0.02 eV on average (1%), and 0.19 at most. On ten metallic faces two more held layers moved CO's and O's energies by 0.06 eV on average (2%), and by 0.13 at most.", "adsorption_energy_eV": {"r²SCAN+rVV10": -0.67, "rev-vdW-DF2": -0.55, "vdW-DF2": -0.53}, "agreement": "The 3 functionals agree on the sign. They span 0.14 eV, or 21% of r²SCAN+rVV10's value.", "log10_of_the_desorption_rate_per_s": {"about": "Only an estimate, which takes the binding energy for the barrier. Its prefactor of 1e16 per second is assumed, and could be off by two or three powers of ten. Each 0.1 eV of error in the energy is about another, and r²SCAN+rVV10 mostly binds too strongly, so the true rate is probably higher, and may lie outside the range. A reaction may come first.", "150 °C": {"r²SCAN+rVV10": 8, "range_over_the_functionals": [8, 10]}, "300 °C": {"r²SCAN+rVV10": 10, "range_over_the_functionals": [10, 11]}}, "in_r²SCAN+rVV10": {"geometry": {"about": "A bond here is a distance within 0.4 Å of the sum of two covalent radii, or 0.3 Å with H.", "binding": "No atom of it is within bonding distance of the surface, and it has no ordinary hydrogen bond.", "pair_that_comes_nearest_to_a_bond_ang": {"adsorbate H to surface Ru": 3.14}, "height_of_its_lowest_O_over_the_outermost_Ru_ang": 3.52, "largest_move_in_the_slab_but_for_H_ang": {"Ru": 0.01}, "shortest_distance_to_its_periodic_images_ang": 4.33}, "parts_of_the_energy_eV": {"straining_the_slab": 0.0, "straining_the_adsorbate": 0.01, "between_its_periodic_images_without_the_slab": -0.02, "joining_the_two_in_those_shapes": -0.66}, "rVV10's_term_within_the_whole_eV": -0.49, "bader_charges_e": {"net_on_the_adsorbate's_atoms": -0.01}, "dipole_of_the_free_adsorbate_debye": 3.12, "work_function_clean_and_covered_eV": [5.08, 4.66], "d_band_centre_of_the_clean_site_from_the_fermi_level_eV": {"Ru": -1.82}, "structure": {"about": "In Å, from the slab's nearest atom, with z along the outward normal.", "cell_ang": [[10.788, 0.0, 0.0], [-5.394, 9.343, 0.0], [0.0, 0.0, 28.0]], "adsorbate": ["C 1.58 5.26 2.81", "C 1.48 3.77 2.66", "O 2.52 3.10 2.50", "C 0.20 3.15 2.74", "C 0.10 1.77 2.72", "C -1.17 1.03 2.87", "O 1.17 1.02 2.57", "H 0.74 5.77 2.34", "H 2.52 5.62 2.39", "H 1.56 5.50 3.88", "H -0.70 3.75 2.85", "H -1.15 0.48 3.82", "H -2.03 1.69 2.85", "H -1.26 0.28 2.08", "H 1.95 1.70 2.50"], "nearest_atoms_of_the_slab": ["H 0.00 0.00 0.00", "H -2.70 0.00 0.01", "H 2.70 4.69 0.00", "H 1.35 2.34 0.00", "H 0.00 4.69 0.01", "H 1.36 7.02 0.01", "H -1.36 2.33 0.01", "H 4.06 2.33 0.01", "H 2.71 0.00 0.01", "Ru -1.35 0.79 -1.03", "H 4.05 7.01 0.01", "H -1.34 7.01 0.01", "Ru 1.35 5.46 -1.03", "Ru 2.70 3.12 -1.02", "H -4.04 2.34 0.01", "H -2.69 4.68 0.01", "Ru 1.35 0.79 -1.03", "Ru 4.05 5.46 -1.03", "Ru 0.00 3.12 -1.02", "Ru 0.00 -1.55 -1.03", "H 5.39 4.68 0.01", "Ru -2.70 -1.55 -1.03"]}}, "as_the_other_functionals_relaxed_it": {"rev-vdW-DF2": {"lattice_longer_by_percent": 0.5, "distance_from_its_H_to_Ru_ang": 3.17}, "vdW-DF2": {"lattice_longer_by_percent": 3.6, "distance_from_its_H_to_Ru_ang": 3.29}}, "orbital_levels_from_the_vacuum_eV": {"about": "An empty level within 1.2 eV of the vacuum is left out.", "r²SCAN+rVV10": {"free_adsorbate": {"highest_filled": -6.14, "lowest_empty": -2.11}}}, "runs_below": "They are those on the slab with its adsorbate, and any that ran out of memory. The references' had like inputs, and are left out with their warnings. The first steps were stopped after six on purpose, which the DFT code can call a failure.", "run_times": ["relaxations with a learned potential, and not DFT (95 atoms): 16 s on one shared H100.", "search for poses with the learned potential PET-MAD-S 1.6.0 and D3 (95 atoms): 1,089 s on 16 vCPUs (AMD EPYC).", "r²SCAN+rVV10 first steps from several poses in the DFT code, 3 runs (95 atoms): 523 to 1,036 s each on 8 vCPUs (AMD EPYC).", "r²SCAN+rVV10 relaxation, 4 runs (95 atoms): 93 to 951 s each on 8 vCPUs (AMD EPYC).", "r²SCAN+rVV10 single point, 2 runs (95 atoms): 419 to 665 s each on 8 vCPUs (AMD EPYC).", "rev-vdW-DF2 relaxation (95 atoms): 632 s on 8 vCPUs (AMD EPYC).", "rev-vdW-DF2 single point (95 atoms): 111 s on 8 vCPUs (AMD EPYC).", "vdW-DF2 relaxation (95 atoms): 956 s on 8 vCPUs (AMD EPYC).", "vdW-DF2 single point (95 atoms): 137 s on 8 vCPUs (AMD EPYC)."]}